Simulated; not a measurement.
{"formula": "MgSn2O5", "space_group": "Cmcm", "property": "electronic permittivity and Born charges", "method": {"name": "HSE06 perturbation theory, with the ions held, on the structure from r²SCAN", "program": "dft", "known_error": "In our tests of HSE06 on 19 crystals without moments, the electronic permittivity was typically 2% from the measured one, and at worst 35% too low."}, "notes": ["Those differ slightly, which adds to the error of any difference between the runs, and can by itself fail a check.", "The indices and the reflectance, at normal incidence, hold well below the gap and above the vibrations, and the polarisability is by Clausius and Mossotti's relation. A single permittivity is a mean over directions, and the single index and the reflectance follow from the mean electronic permittivity. The principal indices are listed lowest first, and the birefringence is their spread.", "Tensors have x along a and y in the plane of a and b, and a Born tensor is that of the atom at its site's listed position, with a row for each direction of the field. An element's sites are numbered in the structure's order.", "The structure's stability wasn't tested in HSE06.", "The values leave out spin–orbit coupling.", "The remaining notes are on the crystal's structure and ground state.", "The gap in r²SCAN is typically 20 to 30% too narrow, by our tests."], "caution": "Some of these results are doubtful; see the notes after them.", "structure": {"cell": {"a": 3.941, "b": 10.319, "c": 10.214}, "sites": [["Mg", "4c", 0, 0.1877, 0.25], ["Sn", "8f", 0, 0.1356, 0.5666], ["O", "4c", 0, 0.7745, 0.25], ["O", "8f", 0, 0.0516, 0.1151], ["O", "8f", 0, 0.3059, 0.0642]], "relaxed_in": "r²SCAN", "starting_structure": "a calculated one from the Materials Project"}, "values": {"electronic_permittivity": 3.37, "refractive_index": 1.84, "principal_refractive_indices": [1.82, 1.833, 1.856], "birefringence": 0.036, "reflectance_below_the_gap": 0.087, "electronic_polarisability_Å3_per_formula_unit": 11.0, "electronic_permittivity_tensor": [[3.31, 0, 0], [0, 3.44, 0], [0, 0, 3.36]], "born_charges_e": [{"site": "Mg", "mean": 2.1, "tensor": [[1.86, 0, 0], [0, 2.06, 0], [0, 0, 2.39]]}, {"site": "Sn", "mean": 4.02, "tensor": [[4.08, 0, 0], [0, 4.12, 0.06], [0, 0.3, 3.87]]}, {"site": "O1", "mean": -2.08, "tensor": [[-1.8, 0, 0], [0, -1.49, 0], [0, 0, -2.95]]}, {"site": "O2", "mean": -1.84, "tensor": [[-1.19, 0, 0], [0, -2.42, 0.09], [0, -0.01, -1.92]]}, {"site": "O3", "mean": -2.19, "tensor": [[-2.93, 0, 0], [0, -1.98, -0.28], [0, -0.16, -1.67]]}]}, "ground_state": {"method": "r²SCAN", "program": "dft", "energy_above_hull_meV_per_atom": 57, "magnetic_order": "none"}, "notes_on_the_results": {"notes": ["The field's k-mesh was a little too coarse. So HSE06's response is corrected by two thirds of the change that r²SCAN shows from that mesh to a converged one, since HSE06's electronic permittivity changed by about that share in our tests. Uncorrected, the mean electronic permittivity is 3.36."]}, "run_times": {"this_property": ["HSE06 single point (16 atoms, 24 k-points): 15 s on 16 vCPUs (AMD EPYC).", "HSE06 DFPT permittivity and Born charges with their ground state (16 atoms, 24 k-points): 12 min on 16 vCPUs (AMD EPYC).", "r²SCAN DFPT permittivity and Born charges with their ground state (16 atoms, 24 k-points): 42 s on 16 vCPUs (AMD EPYC).", "r²SCAN DFPT permittivity and Born charges with their ground state (16 atoms, 80 k-points, further k-points of its own for the field's response): 52 s on 4 vCPUs (Intel Xeon 6975P-C).", "Together these used 3.5 vCPU-hours."]}}